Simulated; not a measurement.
{"property": "how strain changes a hop's barrier", "host": "zinc-blende ZnS", "formula": "ZnS", "defect": "Ti on a site of Zn paired with a vacancy of Zn", "symbol": "Ti_Zn–v_Zn", "method": "Plane-wave PAW DFT, in a supercell of 256 sites with one k-point away from Γ, Gaussian smearing of 0.01 eV and no symmetry, at 0 K and without vibrations, dispersion or spin–orbit coupling. The starts are the lowest form and the highest saddle of the lowest path for long-range travel that a search with elastic bands had found in r²SCAN, without strain and with an older build. That path keeps the vacancy within 5.3 Å of the guest. r²SCAN relaxed the atoms to 0.005 eV/Å without strain, and to 0.01 at each strain of the series. The saddle, to twice those forces, came from a minimum-mode search that tested its curvature and order once but not its ends, and was mostly followed by relaxations across that mode and our own Newton steps along it. HSE06 and PBEsol each moved the atoms again, without strain. Each method has its own lattice and elastic constants, and its cutoff's middle is 450 eV in r²SCAN, 390 eV in HSE06 and 390 eV in PBEsol. Each relaxed cell was searched for lower electronic states. A strained one starts from the unstrained structure and magnetic order, so another form may come lower under strain. Dipoles come from the stress less the perfect supercell's, averaged over the defect's own symmetry.", "known_error": "This kind missed its check against measurements. The main methods missed five measured migration volumes, all small, by 93% of their mean size on average. Only one was in a host with a gap, germanium, where r²SCAN has the right sign but over twice the size. No saddle's anisotropy was checked. A migration volume can depend on the supercell's size, mostly in oxides and Ge. In r²SCAN a larger supercell changed 13 of 77 migration volumes by over 10% and 0.5 Å³, with a median of 19% among those. Ten of them were among the 32 in oxides, and two among the five in Ge.", "definitions": "Strain and stress are positive in tension. The conventional cell's a lies along x and its b in the plane of x and y, and tensors are listed as xx, yy, zz, yz, xz and xy. The elastic dipole is minus the formation energy's slope in the strain, with the atoms' chemical potentials fixed. The relaxation volume is that energy's slope in the pressure, where 1 Å³ is 6.24 meV/GPa. It's the crystal's change of volume at a fixed number of sites. An atom's listed neighbours are only its nearest, and may leave out bonds that are over about a tenth longer. So these volumes and the series leave out the new site that a vacancy's atom may take elsewhere, which its formation volume and enthalpy would include. The barrier is the saddle's energy over the lowest form's, which needn't lie beside it, and leaves out the defect's formation. The migration dipole is the saddle's less the mean over the lowest form's orientations, and a positive migration volume means that pressure raises the barrier. Under biaxial strain the crystal is a film on the named plane with a free face, and under uniaxial stress a bar along the named direction with free sides, both by linear elasticity. Slopes are for the printed orientation under each equivalent plane or direction. The series takes at each sign the one that lowers the energy most, as if the defect could turn, and does so for the form and the saddle separately, so it gives the easiest copy of this hop, which needn't be enough for long-range travel. The barrier's slopes hold only while a strain splits the lowest form's orientations by less than kT.", "notes": ["Another saddle on the path lay within 0.15 eV of this one, and could become the highest under strain.", "This charge needn't be the stable one at a given Fermi level."], "host_crystal": {"space_group": "F-43m", "a_b_c_Å": {"r²SCAN": [5.39, 5.39, 5.39], "HSE06": [5.425, 5.425, 5.425], "PBEsol": [5.357, 5.357, 5.357]}, "volume_per_atom_Å3": {"r²SCAN": 19.58, "HSE06": 19.96, "PBEsol": 19.21}, "bulk_modulus_GPa": {"r²SCAN": 79, "HSE06": 75, "PBEsol": 79}, "elastic_constants_in_r²SCAN_GPa": {"C11": 107, "C12": 64, "C44": 50}, "band_gap_eV": {"r²SCAN": 2.71, "HSE06": 3.28, "PBEsol": 2.09}, "gap_under_pressure_meV_per_GPa": {"r²SCAN": 58.5, "HSE06": 63.2, "PBEsol": 54.6}}, "lowest_form": {"charge": 0, "net_spin_μB": 0, "structure_in_r²SCAN": {"point_group_within_0.04_Å": "m", "in_words": "One Ti has 4 S at 2.21 to 2.33 Å, and lies on a site of Zn, which in the perfect crystal has 4 neighbours at a mean 2.33 Å. A site of Zn, which in the perfect crystal has 4 neighbours at a mean 2.33 Å, is empty, with 3 S at 2.22 to 2.23 Å and 1 S at 2.44 Å from its middle.", "nearest_atoms_Å": ["Ti 1.34 -1.34 0.00", "S 0.10 -0.10 -1.34", "S -2.62 2.62 -1.29", "S -2.63 0.05 1.27", "S -0.06 2.63 1.27", "S 0.01 -2.68 1.33", "S 2.68 -0.01 1.33", "S 2.69 -2.69 -1.33"]}, "Bader_charges_and_volumes_in_r²SCAN": "Ti +1.82 e and 10.5 Å³; the perfect host's S -0.97 e and 26.1 Å³; the perfect host's Zn +0.97 e and 13.1 Å³", "elastic_dipole_eV": {"r²SCAN": [-0.6, -0.6, -0.7, 0.0, 0.0, 0.2], "HSE06": [-0.1, -0.1, -0.4, 0.0, 0.0, 0.1], "PBEsol": [-1.8, -1.8, -1.9, 0.0, 0.0, 0.2]}, "relaxation_volume_Å3": {"r²SCAN": -1.4, "HSE06": -0.5, "PBEsol": -3.8}}, "saddle": {"charge": 0, "net_spin_μB": 0, "structure_in_r²SCAN": {"point_group_within_0.04_Å": "m", "in_words": "One Ti has 4 S at 2.24 to 2.34 Å, and lies on a site of Zn, which in the perfect crystal has 4 neighbours at a mean 2.33 Å. One Zn lies between the sites, with 1 S at 2.15 Å and 2 S at 2.37 Å. A site of Zn, which in the perfect crystal has 4 neighbours at a mean 2.33 Å, is empty, with 1 S at 2.20 Å and 3 S at 2.37 to 2.50 Å from its middle. A second has the same distances. The host's other largest moves are Zn by 0.32 Å.", "nearest_atoms_Å": ["Ti 1.97 -1.14 -1.14", "Zn -0.38 0.70 0.70", "S -2.41 0.21 0.21", "S -2.07 -2.39 2.84", "S -2.07 2.84 -2.39", "S 0.64 0.12 -2.42", "S 0.64 -2.42 0.12", "S 3.29 -2.49 -2.49", "S 3.27 0.23 0.23", "S 0.59 0.31 2.83", "S 0.59 2.83 0.31", "Zn 2.04 1.77 1.77"]}, "Bader_charges_and_volumes_in_r²SCAN": "Ti +1.81 e and 10.4 Å³; Zn +0.97 e and 13.8 Å³", "elastic_dipole_eV": {"r²SCAN": [3.8, 0.2, 0.2, 2.5, 0.1, 0.1], "HSE06": [4.5, 0.8, 0.8, 2.5, 0.0, 0.0], "PBEsol": [2.1, -1.5, -1.5, 2.4, 0.2, 0.2]}, "relaxation_volume_Å3": {"r²SCAN": 2.9, "HSE06": 4.3, "PBEsol": -0.6}}, "hop": {"largest_moves_between_its_ends": "Zn by (0.0, 2.6, -2.6) Å", "barrier_eV": {"r²SCAN": 1.24, "HSE06": 1.2, "PBEsol": 1.23}, "migration_dipole_eV": {"r²SCAN": [4.5, 0.9, 0.9, 2.5, 0.1, 0.1], "HSE06": [4.7, 1.0, 1.0, 2.5, 0.0, 0.0], "PBEsol": [4.0, 0.4, 0.4, 2.4, 0.2, 0.2]}, "migration_volume_Å3": {"r²SCAN": 4.3, "HSE06": 4.8, "PBEsol": 3.2}, "slopes_of_the_barrier": {"meV_per_%_of_biaxial_strain": {"(0 0 1), (0 1 0)": {"r²SCAN": -43, "HSE06": -45, "PBEsol": -39}, "(1 0 0)": {"r²SCAN": 36, "HSE06": 35, "PBEsol": 41}}, "meV_per_%_of_strain_under_uniaxial_stress": {"[1 1 0], [1 0 1]": {"r²SCAN": -23, "HSE06": -23, "PBEsol": -22}, "[1 -1 0], [1 0 -1]": {"r²SCAN": -21, "HSE06": -23, "PBEsol": -17}, "[0 1 1]": {"r²SCAN": -6, "HSE06": -7, "PBEsol": -3}, "[0 1 -1]": {"r²SCAN": 43, "HSE06": 43, "PBEsol": 44}}}, "classical_rates_with_an_assumed_prefactor_of_1e13_per_s": {"at_400_°C": {"log10_of_hops_per_s": {"r²SCAN": 3.7, "HSE06": 4.0, "PBEsol": 3.8}, "factor_at_1_GPa_of_pressure": {"r²SCAN": 0.63, "HSE06": 0.59, "PBEsol": 0.71}, "range_of_the_methods_in_decades": 0.3}}}, "agreement_of_the_methods": "Each of the defect's volumes and slopes has 3 methods. Of the 8 that aren't close to zero, they differ on the sign of 1 (the volume of the saddle), and their range is a median 20% of the largest size.", "series_in_r²SCAN": {"hydrostatic_pressure": {"volume_change_%": [-1.5, 0.0, 1.5], "pressure_GPa": [1.22, 0.0, -1.14], "lowest_form": {"change_in_formation_energy_meV": [-18, 0, 2], "mean_distance_from_Ti_to_its_4_nearest_S_Å": [2.284, 2.289, 2.295], "mean_distance_from_an_empty_site_of_Zn_to_its_neighbours_Å": [2.238, 2.279, 2.32]}, "saddle": {"change_in_formation_energy_meV": [10, 0, -32], "mean_distance_from_Ti_to_its_4_nearest_S_Å": [2.277, 2.283, 2.288], "mean_distance_from_an_empty_site_of_Zn_to_its_neighbours_less_any_that_has_left_its_site_Å": [2.334, 2.369, 2.403]}, "barrier_eV": [1.27, 1.242, 1.208]}, "biaxial_strain_on_(0 0 1)_unless_another_is_named": {"strain_%": [-2.0, -1.0, 0.0, 1.0, 2.0], "stress_GPa": [-2.03, -0.98, 0.0, 0.92, 1.78], "volume_change_per_unit_strain": 0.8, "lowest_form": {"plane": ["(0 1 0)", "(0 1 0)", null, "(0 0 1)", "(0 0 1)"], "change_in_formation_energy_meV": [-41, -13, 0, -4, -21], "mean_distance_from_Ti_to_its_4_nearest_S_Å": [2.282, 2.286, 2.289, 2.291, 2.294], "mean_distance_from_an_empty_site_of_Zn_to_its_neighbours_Å": [2.238, 2.257, 2.279, 2.302, 2.327]}, "saddle": {"plane": ["(1 0 0)", "(1 0 0)", null, "(0 0 1)", "(0 0 1)"], "change_in_formation_energy_meV": [-125, -52, 0, -48, -116], "mean_distance_from_Ti_to_its_4_nearest_S_Å": [2.276, 2.28, 2.283, 2.286, 2.288], "mean_distance_from_an_empty_site_of_Zn_to_its_neighbours_less_any_that_has_left_its_site_Å": [2.328, 2.348, 2.369, 2.386, 2.405]}, "barrier_eV": [1.158, 1.204, 1.242, 1.197, 1.147]}, "uniaxial_stress_along_[1 1 0]_unless_another_is_named": {"strain_%": [-1.0, 0.0, 1.0], "stress_GPa": [-0.99, 0.0, 0.96], "volume_change_per_unit_strain": 0.41, "lowest_form": {"direction": ["[1 -1 0]", null, "[1 1 0]"], "change_in_formation_energy_meV": [-8, 0, -4], "mean_distance_from_Ti_to_its_4_nearest_S_Å": [2.289, 2.289, 2.291], "mean_distance_from_an_empty_site_of_Zn_to_its_neighbours_Å": [2.267, 2.279, 2.291]}, "saddle": {"direction": ["[0 1 -1]", null, "[1 1 0]"], "change_in_formation_energy_meV": [-50, 0, -25], "mean_distance_from_Ti_to_its_4_nearest_S_Å": [2.282, 2.283, 2.285], "mean_distance_from_an_empty_site_of_Zn_to_its_neighbours_less_any_that_has_left_its_site_Å": [2.359, 2.369, 2.377]}, "barrier_eV": [1.2, 1.242, 1.221]}}, "run_times": ["r²SCAN relaxation and search for lower states of the perfect supercell, in the DFT code (256 atoms): 191 s on 32 vCPUs (AMD EPYC).", "r²SCAN relaxation and search for lower states, in the DFT code (255 atoms): 390 s on 32 vCPUs (AMD EPYC 9755).", "r²SCAN relaxations and searches for lower states under strain of the perfect supercell, in the DFT code, 7 runs (256 atoms): 303 to 923 s each on 32 vCPUs (AMD EPYC, Intel Xeon).", "r²SCAN relaxations and searches for lower states under strain, in the DFT code (255 atoms): 2,593 s on 32 vCPUs (AMD EPYC 9755).", "r²SCAN saddle search and search for lower states, in the DFT code (255 atoms): 626 s on 32 vCPUs (AMD EPYC).", "r²SCAN saddle searches and searches for lower states under strain, in the DFT code (255 atoms): 2,757 s on 32 vCPUs (AMD EPYC 9755).", "HSE06 relaxation and search for lower states of the perfect supercell, in the DFT code (256 atoms): 50 s on one H200.", "HSE06 relaxation and search for lower states, in the DFT code (255 atoms): 67 s on one H100.", "HSE06 saddle search and search for lower states, in the DFT code (255 atoms): 68 s on one H100.", "PBEsol relaxation and search for lower states of the perfect supercell, in the DFT code (256 atoms): 278 s on 16 vCPUs (Intel Xeon).", "PBEsol relaxation and search for lower states, in the DFT code (255 atoms): 353 s on 16 vCPUs (AMD EPYC 9755).", "PBEsol saddle search and search for lower states, in the DFT code (255 atoms): 277 s on 16 vCPUs (Intel Xeon 6975P-C)."]}